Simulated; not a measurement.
{"formula": "Ga5P3Te3", "space_group": "Pmm2", "property": "electric field gradients and quadrupole couplings", "method": {"name": "r²SCAN+rVV10", "program": "dft", "known_error": "In our tests on 74 crystals, 83 quadrupole couplings of various elements lay typically 10% from the measured ones, and within 25% four times in five, though small ones can be far off."}, "notes": ["The gradients are for atoms at rest. Vzz is the tensor's principal value of largest size. A coupling is the size of eQVzz/h, for the isotope's tabulated quadrupole moment Q (Stone, IAEA, INDC(NDS)-0833, 2021). A site's number counts its element's sites in the structure's order.", "Spin–orbit coupling is left out, which can move the gradients at and beside Te. In our tests it moved some heavy elements' by next to nothing, and Bi's in Bi₂Se₃ by over half."], "caution": "The crystal's structure or ground state is in some doubt; see the notes after the results.", "structure": {"cell": {"a": 3.973, "b": 12.002, "c": 5.649}, "sites": [["Ga", "1a", 0, 0, 0], ["Ga", "2g", 0, 0.324, 0.0392], ["Ga", "2h", 0.5, 0.1524, 0.4984], ["P", "1c", 0.5, 0, 0.7608], ["P", "2g", 0, 0.1561, 0.2604], ["Te", "1b", 0, 0.5, 0.2984], ["Te", "2h", 0.5, 0.3396, 0.7377]], "relaxed_in": "r²SCAN+rVV10", "starting_structure": "a calculated one, made by putting other elements into a structure from the Materials Project or the Crystallography Open Database and relaxing it with the learned potential PET-OMat"}, "values": {"sites": {"Ga1": {"Vzz_1e21_V_per_m2": 0.73, "asymmetry": 0.23, "Vzz_axis": "along a", "isotope": "69Ga", "quadrupole_coupling_size_MHz": 3.01, "highest_NQR_line_MHz": 1.52}, "Ga2": {"Vzz_1e21_V_per_m2": -3.49, "asymmetry": 0.73, "Vzz_axis": "along b", "isotope": "69Ga", "quadrupole_coupling_size_MHz": 14.4, "highest_NQR_line_MHz": 7.83}, "Ga3": {"Vzz_1e21_V_per_m2": 2.66, "asymmetry": 0.67, "Vzz_axis": "towards a neighbouring Te", "isotope": "69Ga", "quadrupole_coupling_size_MHz": 11.0, "highest_NQR_line_MHz": 5.91}, "P1": {"Vzz_1e21_V_per_m2": -1.04, "asymmetry": 0.31}, "P2": {"Vzz_1e21_V_per_m2": 0.61, "asymmetry": 0.6}, "Te1": {"Vzz_1e21_V_per_m2": -55.0, "asymmetry": 0.6}, "Te2": {"Vzz_1e21_V_per_m2": -21.6, "asymmetry": 0.51}}}, "ground_state": {"method": "r²SCAN+rVV10", "program": "dft", "energy_above_hull_meV_per_atom": 39, "magnetic_order": "none"}, "notes_on_the_results": {"notes": ["By Löwdin's projections, Ga1's p orbital along the axis of Vzz holds 0.61 electrons, and the two across it 0.61 each on average; Ga2's p orbital along the axis of Vzz holds 0.67 electrons, and the two across it 0.63 each on average; Ga3's p orbital along the axis of Vzz holds 0.62 electrons, and the two across it 0.62 each on average. These counts move charge from anions to cations, so they compare only between sites with like neighbours, and to about 0.03 electron. In our tests an imbalance of under 0.2 electron followed the gradient poorly.", "At P1, P2, Te1 and Te2, a coarser mesh of k-points may change the gradient by up to a quarter, or by 0.04 × 10²¹ V/m² where it is small.", "The remaining notes are on the crystal's structure and ground state.", "The ground state's bands, in r²SCAN+rVV10, touch or overlap only slightly, and that functional can close a real gap."]}, "run_times": {"this_property": ["r²SCAN+rVV10 single point with electric field gradients, 2 runs (11 atoms): 17 s (324 k-points) and 20 s (704 k-points) on 16 vCPUs (AMD EPYC).", "r²SCAN+rVV10 single point (11 atoms, 324 k-points): 27 s on 16 vCPUs (AMD EPYC).", "Together these used 17 vCPU-minutes."]}}